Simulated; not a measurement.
{"formula": "SrPt2Zn2", "space_group": "I4/mmm", "property": "electric field gradients and quadrupole couplings", "method": {"name": "r²SCAN", "program": "dft", "known_error": "These runs use's own PAW data, which differ from the ground state's."}, "notes": ["The gradients are for atoms at rest. Vzz is the tensor's principal value of largest size. A coupling is the size of eQVzz/h, for the isotope's tabulated quadrupole moment Q (Stone, IAEA, INDC(NDS)-0833, 2021).", "Spin–orbit coupling is left out, which can move the gradients at and beside Pt. In our tests it moved some heavy elements' by next to nothing, and Bi's in Bi₂Se₃ by over half.", "We haven't compared a gradient at Pt with measurement, so the known error doesn't cover it."], "caution": "Some of these results are doubtful; see the notes after them.", "values": {"sites": {"Sr": {"Vzz_1e21_V_per_m2": 4.92, "asymmetry": 0.0, "isotope": "87Sr", "quadrupole_coupling_size_MHz": 36.3, "highest_NQR_line_MHz": 6.05}, "Pt": {"Vzz_1e21_V_per_m2": -17.2, "asymmetry": 0.0, "Vzz_axis": "along c (towards a neighbouring Pt)"}, "Zn": {"Vzz_1e21_V_per_m2": 1.31, "asymmetry": 0.0, "isotope": "67Zn", "quadrupole_coupling_size_MHz": 3.86, "highest_NQR_line_MHz": 1.16}}}, "structure": {"cell": {"a": 4.229, "c": 11.03}, "sites": [["Sr", "2a", 0, 0, 0], ["Pt", "4e", 0, 0, 0.3805], ["Zn", "4d", 0, 0.5, 0.25]], "relaxed_in": "r²SCAN", "starting_structure": "a calculated one from the Open Quantum Materials Database"}, "ground_state": {"method": "r²SCAN", "program": "dft", "energy_above_hull_meV_per_atom": 14, "magnetic_order": "none"}, "notes_on_the_results": {"notes": ["By Löwdin's projections in the DFT code, Pt's d orbitals hold 9.31 electrons, and dxy + dx²−y² − (dxz + dyz)/2 − dz² is +0.06, with z along the axis of Vzz. These counts move charge from anions to cations, so they compare only between sites with like neighbours, and to about 0.03 electron. A positive imbalance makes Vzz more positive, but uneven p orbitals, which aren't counted, often outweigh it.", "The gradient at Pt is what is left of large parts that cancel.", "At Sr and Zn, a coarser mesh of k-points may change the gradient by up to a quarter, or by 0.04 × 10²¹ V/m² where it is small."]}, "run_times": {"this_property": ["r²SCAN single point with electric field gradients (5 atoms, 4,000 k-points): 71 s on 4 vCPUs (Intel Xeon).", "r²SCAN single point with electric field gradients on a coarser k-mesh as a check (5 atoms, 1,944 k-points): 11 s on 4 vCPUs (Intel Xeon).", "r²SCAN single point (5 atoms, 864 k-points): 15 s on 4 vCPUs (AMD EPYC).", "Together these used 6.5 vCPU-minutes."]}}